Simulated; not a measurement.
{"formula": "Li2Ge3I8", "space_group": "C2/m", "property": "electric field gradients and quadrupole couplings", "method": {"name": "r²SCAN+rVV10", "program": "dft", "known_error": "In our tests on 74 crystals, 83 quadrupole couplings of various elements lay typically 10% from the measured ones, and within 25% four times in five, though small ones can be far off."}, "notes": ["The gradients are for atoms at rest. Vzz is the tensor's principal value of largest size. A coupling is the size of eQVzz/h, for the isotope's tabulated quadrupole moment Q (Stone, IAEA, INDC(NDS)-0833, 2021). A site's number counts its element's sites in the structure's order.", "Spin–orbit coupling is left out, which can move the gradients at and beside I. In our tests it moved some heavy elements' by next to nothing, and Bi's in Bi₂Se₃ by over half.", "The remaining notes are on the crystal's structure and ground state.", "The gap of a halide in r²SCAN+rVV10 is typically 25 to 35% too narrow, by our tests.", "With spin–orbit coupling a gap in r²SCAN+rVV10 is usually too narrow, so it needn't be nearer the real one than the gap without."], "structure": {"cell": {"a": 14.725, "b": 8.459, "c": 7.348, "beta": 109.66}, "sites": [["Li", "4i", 0.2459, 0, 0.4675], ["Ge", "2a", 0, 0, 0], ["Ge", "4h", 0, 0.2584, 0.5], ["I", "4i", 0.1285, 0, 0.7589], ["I", "4i", 0.3764, 0, 0.2549], ["I", "8j", 0.1255, 0.2492, 0.2522]], "relaxed_in": "r²SCAN+rVV10", "starting_structure": "a calculated one from the Alexandria database"}, "values": {"sites": {"Li": {"Vzz_1e21_V_per_m2": 0.023, "asymmetry": 0.09, "isotope": "7Li", "quadrupole_coupling_size_MHz": 0.022, "highest_NQR_line_MHz": 0.011}, "Ge1": {"Vzz_1e21_V_per_m2": -0.34, "asymmetry": 0.77, "isotope": "73Ge", "quadrupole_coupling_size_MHz": 1.61, "highest_NQR_line_MHz": 0.255}, "Ge2": {"Vzz_1e21_V_per_m2": -0.45, "asymmetry": 0.65, "isotope": "73Ge", "quadrupole_coupling_size_MHz": 2.13, "highest_NQR_line_MHz": 0.342}, "I1": {"Vzz_1e21_V_per_m2": 11.4, "asymmetry": 0.05, "Vzz_axis": "along its bonds to Ge and Li", "isotope": "127I", "quadrupole_coupling_size_MHz": 189, "highest_NQR_line_MHz": 56.7}, "I2": {"Vzz_1e21_V_per_m2": -24.8, "asymmetry": 0.14, "Vzz_axis": "towards a neighbouring Li", "isotope": "127I", "quadrupole_coupling_size_MHz": 412, "highest_NQR_line_MHz": 123}, "I3": {"Vzz_1e21_V_per_m2": -22.3, "asymmetry": 0.41, "Vzz_axis": "towards a neighbouring Li", "isotope": "127I", "quadrupole_coupling_size_MHz": 372, "highest_NQR_line_MHz": 108}}}, "ground_state": {"method": "r²SCAN+rVV10", "program": "dft", "energy_above_hull_meV_per_atom": 16, "magnetic_order": "none"}, "notes_on_the_results": {"notes": ["By Löwdin's projections, I1's p orbital along the axis of Vzz holds 1.70 electrons, and the two across it 1.75 each on average; I2's p orbital along the axis of Vzz holds 1.90 electrons, and the two across it 1.66 each on average; I3's p orbital along the axis of Vzz holds 1.91 electrons, and the two across it 1.70 each on average. These counts move charge from anions to cations, so they compare only between sites with like neighbours, and to about 0.03 electron. In our tests such counts followed large changes of a gradient, but not always those of about 10%."]}, "run_times": {"this_property": ["r²SCAN+rVV10 single point with electric field gradients (13 atoms, 100 k-points): 7 s on 16 vCPUs (AMD EPYC).", "r²SCAN+rVV10 single point (13 atoms, 100 k-points): 31 s on 16 vCPUs (Intel Xeon).", "Together these used 10 vCPU-minutes."]}}